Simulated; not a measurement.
{"material": "amorphous Hf₅₈Si₂₄La₁₈ oxide", "nominal_atomic_percent": {"Hf": 19.93, "La": 6.19, "O": 65.64, "Si": 8.25}, "how_its_cells_were_made": "The learned potential PET-MAD-S 1.6 cooled 6 melts of about 99 atoms (starting temperature 4200 to 4500 K) at 93 to 99 K/ps, with its pressure corrected to DFT's, to 45% of their starting temperature, and then to 300 K in a few ps. VASP, in r²SCAN+rVV10 without spin, then relaxed each glass's atoms and volume at 0 K. Springs kept the hot anions from pairing. So fast a quench leaves more disorder than a real glass has, and the composition may really crystallise or unmix.", "cell": "Number 3 of 6. One cell's values scatter about the glass's.", "atoms_in_the_cell": {"Hf": 20, "La": 6, "O": 67, "Si": 9}, "structure": {"method": "A learned potential's quench, last relaxed in r²SCAN+rVV10 by our DFT code.", "cubic_cell_side_angstrom": 11.126, "positions_angstrom": {"Hf": [[6.61, 0.18, 4.68], [9.6, 2.18, 5.71], [4.07, 10.73, 7.49], [0.42, 2.56, 0.38], [6.74, 8.56, 9.58], [3.53, 4.9, 6.37], [0.29, 7.51, 10.32], [9.63, 4.04, 9.35], [6.86, 4.84, 5.45], [4.88, 0.92, 10.8], [5.57, 5.59, 8.73], [0.41, 0.78, 3.02], [5.79, 8.1, 6.46], [3.06, 9.76, 4.47], [7.31, 5.61, 2.11], [1.75, 4.88, 9.32], [9.09, 7.41, 6.98], [3.85, 4.44, 0.93], [0.1, 1.23, 8.45], [3.83, 6.18, 3.45]], "La": [[1.04, 4.04, 3.62], [0.27, 7.86, 3.82], [3.57, 8.08, 0.49], [8.31, 1.93, 2.03], [6.83, 1.97, 7.67], [4.01, 1.69, 3.08]], "O": [[6.65, 1.98, 10.33], [9.53, 2.94, 10.99], [5.73, 8.9, 2.17], [9.67, 5.41, 7.62], [0.0, 7.17, 1.15], [9.58, 2.39, 7.98], [6.25, 10.07, 10.99], [2.98, 0.39, 5.9], [2.09, 6.8, 9.98], [5.29, 4.4, 10.45], [3.46, 4.09, 2.85], [7.08, 6.96, 8.29], [8.64, 8.84, 10.4], [1.26, 9.27, 10.74], [3.21, 3.03, 5.66], [6.87, 9.21, 4.83], [10.39, 8.15, 8.63], [7.61, 10.72, 2.4], [5.33, 5.84, 1.89], [3.57, 4.84, 8.48], [1.58, 2.03, 7.41], [4.7, 0.99, 8.8], [4.93, 4.99, 4.87], [5.62, 0.5, 6.41], [2.4, 5.74, 4.84], [1.16, 1.83, 4.72], [1.17, 0.89, 10.29], [1.3, 5.14, 7.28], [3.4, 10.6, 10.91], [5.8, 4.18, 7.23], [4.74, 10.73, 4.0], [8.16, 9.2, 7.96], [10.77, 0.4, 6.49], [5.52, 9.34, 8.16], [10.54, 10.41, 4.01], [10.49, 5.85, 3.22], [10.1, 10.8, 9.12], [7.64, 4.54, 3.65], [8.16, 0.82, 5.82], [0.06, 4.35, 1.38], [2.76, 8.07, 3.37], [7.51, 6.72, 5.85], [7.06, 3.77, 1.07], [10.79, 3.94, 5.67], [10.72, 6.66, 5.83], [1.2, 9.44, 5.49], [8.03, 3.38, 6.09], [6.38, 1.85, 3.67], [2.26, 10.48, 8.52], [2.22, 3.96, 11.0], [5.33, 0.38, 1.58], [9.93, 2.13, 3.73], [4.71, 6.57, 7.06], [4.19, 2.41, 0.73], [8.93, 5.74, 0.93], [5.27, 7.45, 4.31], [7.54, 4.3, 9.45], [10.51, 1.03, 1.34], [2.89, 6.21, 1.53], [2.14, 10.9, 3.06], [0.4, 3.17, 9.4], [9.79, 8.97, 5.94], [1.53, 2.27, 2.09], [5.31, 7.24, 10.19], [4.08, 9.11, 6.14], [10.9, 5.59, 9.89], [7.66, 7.4, 2.96]], "Si": [[9.37, 9.4, 9.06], [6.46, 8.27, 3.55], [1.98, 10.59, 10.11], [6.36, 10.27, 1.51], [2.2, 1.8, 5.97], [6.69, 3.57, 10.66], [10.4, 5.75, 1.59], [10.96, 5.25, 6.58], [10.84, 10.15, 5.6]]}}, "density": {"method": "The volume that VASP's r²SCAN+rVV10 gave after the learned potential's quench.", "known_error": "It was 4% from the measured density (root mean square) in 45 oxide glasses and dense films.", "g_per_cm3": 6.91}, "thermal_conductivity": {"method": "Calculated by the harmonic theory of Allen and Feldman, in r²SCAN+rVV10 without spin, by our plane-wave PAW DFT code. That relaxed the cell's atoms again at its volume, to 0.003 eV/Å, and found its force constants by perturbation theory, at 500 eV and Γ. They were interpolated to 4×4×4 wavevectors, with the long-ranged forces of the Born charges. A mode's diffusivity sums its couplings to the others by the heat flux, and we gave that sum's delta function a Gaussian's standard deviation of 1.1 meV, which is four spacings of the lower half of the modes. The modes have Bose–Einstein statistics, and the structure is frozen at every temperature. Anharmonicity, the long free paths of sound waves, any electrons' heat and a film's interfaces are left out.", "known_error": "It usually reads low, and it failed its check on films. For about 55 bulk oxide glasses at room temperature, it gave a median 0.8 of the measured value, and 0.65 to 1.1 for eight in ten. About a quarter of those were measured as diffusivities, which we multiplied by our own heat capacities. For 19 oxide and nitride films the median was 0.8 too, but that range was 0.5 to 1.6, and it predicted the changes between one laboratory's films no better than assuming none. In–Zn and In–Ga–Zn oxides read 0.45 to 0.75, and no oxide of Hf or Zr could be checked. Other temperatures are nearly unchecked, and the cold values can be much lower still, as Si₃N₄'s was at 100 K.", "at_300_k_w_per_m_k": 0.648, "along_x_y_and_z_at_300_k_w_per_m_k": [0.601, 0.675, 0.668], "by_temperature_w_per_m_k": {"100 K": 0.334, "150 K": 0.451, "200 K": 0.538, "250 K": 0.602, "300 K": 0.648, "400 K": 0.707, "500 K": 0.741, "600 K": 0.762}}, "dielectric_response": {"method": "Perturbation theory in r²SCAN+rVV10 by our DFT code, on a shifted 2×2×2 mesh, with the ions' part from the harmonic modes at Γ. One soft mode can dominate that part in a cell.", "known_error": "These weren't themselves checked against measurements. In 356 oxide cells both constants were a median 2% above those of a method in VASP, whose static constant erred by about 25% against measured oxides. That one was 1.6 to 1.8 times too high for five of nine films with much La or Zr, and only 0.4 to 0.6 of the four highest measured constants, those of Nb₂O₅, SrTa₂O₆, LaLuO₃ and a bismuth borate.", "electronic_dielectric_constant": 3.68, "static_dielectric_constant": 16.0, "mean_born_charges_e": {"Hf": 4.83, "La": 4.12, "O": -2.26, "Si": 3.35}}, "run_times": ["r²SCAN+rVV10 relaxation, perturbation theory with a field and Allen–Feldman sums in our DFT code (102 atoms): 809 s on 16 vCPUs (AMD EPYC)."]}